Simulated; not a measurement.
{"formula": "BaSr3F8", "space_group": "Pm-3m", "property": "point defect", "of": {"defect": "interstitial F"}, "method": {"name": "r²SCAN supercell at one k-point, searched from several starting structures in PBEsol, relaxed in VASP, given its energies by single points in our DFT code, corrected for its size, and set against HSE06's band edges", "program": "VASP 6.6.1 for the supercells' structures, with our DFT code for their energies, our DFT code for the band edges and the permittivity, and pydefect 0.10.1 for the correction", "known_error": "This sort of defect wasn't checked systematically, but donors' levels deeper than 0.1 eV were 0.4 eV from measured ones on average, and anion vacancies' 0.6 eV; formation energies were 0.5 eV off for Schottky and Frenkel pairs, nearly all in halides, and a like calculation of neutral oxygen vacancies was 0.8 eV off. All those tests but the oxygen vacancies' had VASP's energies for the supercells, and not our DFT code's. The cells weren't relaxed again in our DFT code, which would usually change the energies only slightly. A capture's relaxation and emission peak are more sensitive to that."}, "notes": ["Charges from +1 to −1 were calculated, in a supercell of 48 atoms whose images lie 10.2 Å apart. There, at one mean-value k-point, away from Γ, VASP relaxed eleven defect structures with PBEsol, and then, with r²SCAN, the best at each charge that the defect held. A relaxation stops, often at its first step in the second functional, once it is predicted to gain under 4 meV more in the first or 8 meV in the second, and that gain is counted. One that runs out of steps may have up to 50 meV left. The size correction (after Kumagai and Oba) uses a static permittivity of 7.0.", "The remaining notes are on the crystal's structure and ground state.", "The gap of a halide in r²SCAN is typically 25 to 35% too narrow, by our tests."], "caution": "Some of these results are doubtful; see the notes after them.", "structure": {"cell": {"a": 5.894}, "sites": [["Ba", "1a", 0, 0, 0], ["Sr", "3c", 0, 0.5, 0.5], ["F", "8g", 0.2574, 0.2574, 0.2574]], "relaxed_in": "r²SCAN", "starting_structure": "a calculated one from the Alexandria database"}, "values": {"host_band_gap_eV": 8.62, "stable_charges": [1, 0, -1], "transition_levels": [{"charges": "+1/0", "above_valence_band_eV": 0.39, "below_conduction_band_eV": 8.23}, {"charges": "0/-1", "above_valence_band_eV": 1.66, "below_conduction_band_eV": 6.96}], "formation_energy_with_fermi_level_at_valence_band_top_eV": {"+1": 1.08, "0": 1.47, "-1": 3.13}, "formation_energy_with_fermi_level_in_mid_gap_eV": -1.18, "growth_for_these_energies": {"favours_the_defect": "most", "chemical_potentials_from_elements_at_0_K_eV": {"F": -1.09}, "in_equilibrium_with": ["the phases into which the crystal would decompose, in its place", "F₂ gas at 1000 K and 1 bar"]}, "opposite_growth": {"chemical_potentials_from_elements_at_0_K_eV": {"F": -6.28}, "in_equilibrium_with": ["the phases into which the crystal would decompose, in its place", "elemental Ba", "solid BaF₂ from the Materials Project"], "adds_to_formation_energy_eV": 5.19}, "unpaired_electrons": {"+1": null, "0": 1, "-1": 0}, "capture_of_a_carrier": {"charge_before": 0, "captures": "electron", "zero_phonon_line_eV": 6.96, "relaxation_energy_eV": 1.31, "mean_phonon_energy_meV": 35, "huang_rhys_factor": 37.6, "classical_barrier_to_nonradiative_capture_eV": 6.08, "emission_peak_if_radiative_eV": 5.65, "emission_width_at_300_K_eV": 0.66}}, "ground_state": {"method": "r²SCAN", "program": "our DFT code", "energy_above_hull_meV_per_atom": 14, "magnetic_order": "none"}, "notes_on_the_results": {"notes": ["Aligned by the mean electrostatic potential, HSE06's valence-band top lies 1.02 eV below r²SCAN's, and its conduction-band bottom 0.39 eV above r²SCAN's, whose gap is 7.22 eV with the supercell's settings. Unless it is said below, a deep level stays put while those edges move, so its depth changes by that edge's shift.", "The formation energies and levels are from single points in our DFT code with r²SCAN, at the same k-point, on the structures that VASP relaxed: the perfect cell's and the defect's at charges of +1, 0 and −1. The elements' energies are our DFT code's too, as the chemical potentials are. The structures, the spins, the orbitals that decide which states count and the relaxation that follows a capture are VASP's. So are r²SCAN's own gap and band edges above, and the energy by which the perfect crystal traps a carrier, which therefore compares only roughly with the energies here.", "At a charge of −1, it has 8 F at 2.71 Å, 4 Sr at 2.81 Å and 2 Ba at 2.83 Å. At a charge of 0, with one unpaired electron and 52% of the atoms' spin on one F, it has 8 F at 2.63 to 2.65 Å, 4 Sr at 2.90 to 2.96 Å and 2 Ba at 2.92 Å. At a charge of +1, with two unpaired electrons and 32% of the atoms' spin on one F, it has 8 F at 2.50 to 2.54 Å and 6 Sr at 2.92 to 2.98 Å.", "These energies put the crystal 14 meV per atom above its competing phases of other formulas, which is within the functional's error, so it is taken as level with them, which narrows the chemical potentials' range or fixes them. From its element at 0 K, whatever else that would form, it costs 1.09 eV less.", "At a charge of 0 the defect can capture an electron from the conduction-band bottom, which frees 6.96 eV. The atoms then move, by 2.9 amu^½ Å in mass-weighted distance, and give 1.31 eV to phonons, so the emission peaks at 5.65 eV. Of that relaxation, 0.67 eV is the correction for the cell's size, mostly for the ions' polarisation beyond it. The motion and its forces are only those within the cell. By the forces that set off that motion, the phonons' mean energy is 35 meV, and so the Huang–Rhys factor is 38. That makes the band 0.50 eV wide at half its height in the cold, and 0.66 eV at 300 K. The two states' parabolas cross 6.1 eV up, which is the classical barrier to capture without light. Any error in HSE06's gap passes into these energies. Stiff modes rule the phonons' mean energy, so the Huang–Rhys factor is a lower bound. In our tests in GaN, this method's emission peaks were 0.15 to 0.9 eV too low.", "The spin isn't settled, since with no unpaired electrons the charge of +1 lies only about 0.09 eV higher than with two.", "F₂ is taken as no richer than at 1000 K and 1 bar, and all else is at 0 K. With the Fermi level less than 5.49 eV below the conduction-band bottom its energy is below zero, so it would form until it had pushed the Fermi level back.", "The level (+1/0) lies inside r²SCAN's own valence band, and would leave the gap if it moved with that edge to HSE06's. By this method, the last hole at a charge of +1 is bound hardly more deeply, if at all, than one that traps itself in the perfect crystal, which gains 1.59 eV with its self-interaction avoided. So it may belong or pass to the host, and that charge may not be stable. Each charge's spin was chosen at a k-point that splits degenerate levels, and in PBEsol unless another came close there, so a higher one may be the true one. Only its likeliest places were calculated, so a lower one may have been missed. Only the nearest neighbours are listed, so longer bonds may be left out. HSE06 often makes so wide a gap too narrow, by a few tenths of an eV or, in the widest, by over 2 eV, so levels may lie further from one edge or both than is given, and one just inside the true gap may be missed. The edges' error also passes into the formation energies of charged states, and of those with a shallow or localised carrier."]}, "run_times": {"this_property": ["Our DFT code, r²SCAN single point (12 atoms, 54 k-points): 6 s on 4 vCPUs (AMD EPYC).", "Our DFT code, HSE06 single point (12 atoms, 32 k-points): 12 s on 16 vCPUs (AMD EPYC).", "Our DFT code, r²SCAN single point with band energies (12 atoms, 5×5×5 k-mesh, bands at 4 k-points): 7 s on 4 vCPUs (AMD EPYC).", "Our DFT code, r²SCAN DFPT Γ-point phonons, permittivity and Born charges with their ground state (12 atoms, 54 k-points, further k-points of its own for the field's response): 15 s on 16 vCPUs (AMD EPYC).", "pydefect, finite-size charge corrections, 14 runs: 2 to 4 s each on 4 vCPUs (AMD EPYC), summing to 38 s.", "Our DFT code, r²SCAN single point, 4 runs (1 k-point): from 13 s (49 atoms, charged cell) to 59 s (49 atoms, spin-polarised, charged cell) on 4 vCPUs (Intel Xeon), summing to 2.6 min.", "Its runs, timed or not, include those on the perfect crystal, and any on an element, but not those behind its hull of competing phases."]}}